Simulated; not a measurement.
{"formula": "BaV10O17", "space_group": "C2/c", "property": "Bader charges", "method": {"name": "r²SCAN+U (U = 1 eV on V), with Bader's analysis of the density", "program": "our DFT code", "known_error": "In our tests on over 100 crystals, our DFT code's and VASP's mean charges of an element differed by 0.01 e in the median, and by about 0.3 e at most, in perchlorates, where our DFT code's match a calculation with all the electrons."}, "notes": ["Sites are numbered by element in the order of the structure's list, and are given only where an element's atoms differ by 0.05 e or more.", "A Bader charge is not an oxidation state: in a salt it's usually smaller, and in an alloy it also counts how the atoms share the space.", "Our own script averages the atoms' charges, and gives any maximum of the density on a bond between two like atoms of a non-metal or metalloid to those atoms.", "The remaining notes are on the crystal's structure and ground state.", "In our tests on oxides, the gap in r²SCAN with a U missed measured ones by 0.5 eV on average, and was about as often too wide as too narrow.", "r²SCAN+U can choose the wrong magnetic order, or give one to a crystal that really has none."], "caution": "The crystal's structure or ground state is in some doubt; see the notes after the results.", "structure": {"cell": {"a": 18.831, "b": 5.963, "c": 14.054, "beta": 129.77}, "sites": [["Ba", "4e", 0, 0.1212, 0.25], ["V", "8f", 0.0889, 0.3694, 0.1026], ["V", "8f", 0.0919, 0.3692, 0.9148], ["V", "8f", 0.093, 0.1234, 0.5926], ["V", "8f", 0.2283, 0.3784, 0.8805], ["V", "8f", 0.233, 0.1256, 0.3922], ["O", "4e", 0, 0.6287, 0.25], ["O", "8f", 0.0347, 0.1346, 0.9619], ["O", "8f", 0.0404, 0.3886, 0.4633], ["O", "8f", 0.1289, 0.1176, 0.2121], ["O", "8f", 0.1427, 0.3709, 0.7192], ["O", "8f", 0.1741, 0.137, 0.9194], ["O", "8f", 0.1739, 0.3904, 0.4184], ["O", "8f", 0.1943, 0.3674, 0.1025], ["O", "8f", 0.2019, 0.1283, 0.6076]], "relaxed_in": "r²SCAN+U (U = 1 eV on V)", "starting_structure": "a calculated one from the Materials Project"}, "values": {"mean_charges_e": {"Ba": 1.64, "V": 1.98, "O": -1.26}, "charges_of_unlike_sites_e": {"V1": 1.94, "V2": 1.9, "V3": 1.99, "V4": 2.12, "V5": 1.95, "O1": -1.16, "O2": -1.31, "O3": -1.32, "O4": -1.27, "O5": -1.14, "O6": -1.32, "O7": -1.3, "O8": -1.27, "O9": -1.2}, "mean_basin_volumes_Å3": {"Ba": 22.8, "V": 7.7, "O": 12.0}}, "ground_state": {"method": "r²SCAN+U", "program": "our DFT code", "energy_above_hull_meV_per_atom": 0, "magnetic_order": "ferrimagnetic", "kind_of_order_is_decided_in_this_method": false}, "notes_on_the_results": {"notes": ["The remaining notes are on the crystal's structure and ground state.", "The magnetic order is undecided, since the lowest states are too close to rank with confidence."]}, "run_times": {"this_property": ["Our DFT code, r²SCAN+U single point with Bader charges (56 atoms, 80 k-points, spin-polarised): 3.2 min on 16 vCPUs (AMD EPYC)."]}}